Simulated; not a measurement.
{"formula": "LaYO2(O2)", "space_group": "Cm", "property": "Pockels effect", "method": {"name": "r²SCAN perturbation theory for χ⁽²⁾, the Raman tensors, the Born charges and the vibrations at Γ, in a clamped cell at 0 K and at low optical frequency", "program": "The DFT code, with our own scripts for combining those by Veithen, Gonze and Ghosez's formula", "known_error": "In our tests on ten bulk crystals with gaps over 1.5 eV in r²SCAN, a main entry was typically 16% from the measured one and 0.6 to 1.3 times it, but three or four times off against films of AlN and GaN, and other entries were rougher."}, "notes": ["r is in Voigt's notation, with x along a, y along b and z normal to both. Symmetry gives the entries that aren't listed, and all change sign in the inverted crystal.", "Each largest value is over all polarisations of the light and directions of the field. The field's sense, which isn't given, is the one that makes r positive, and its parts' signs follow that.", "A field E changes the refractive index n by −n³rE/2.", "A direction in square brackets is a lattice vector's.", "The electrons' and the ions' parts are given for the six largest entries only.", "The remaining notes are on the crystal's structure and ground state.", "The gap in r²SCAN is typically 20 to 30% too narrow, by our tests."], "structure": {"cell": {"a": 6.66, "b": 3.981, "c": 6.462, "beta": 98.01}, "sites": [["La", "2a", 0, 0, 0], ["Y", "2a", 0.398, 0, 0.4614], ["O", "2a", 0.0522, 0, 0.387], ["O", "2a", 0.3546, 0, 0.1062], ["O", "2a", 0.624, 0, 0.7869], ["O", "2a", 0.7826, 0, 0.6462]], "relaxed_in": "r²SCAN", "starting_structure": "a calculated one from the Alexandria database"}, "values": {"largest_r_pm_per_V": 2.31, "largest_n3r_pm_per_V": 20.7, "largest_n3r_over_the_permittivity_along_the_field_pm_per_V": 1.51, "of_the_largest_r": {"light_polarised": "along [1 0 −1]", "field": "at θ = 26° from z and φ = 180° from x", "electrons_part_pm_per_V": 1.64, "ions_part_pm_per_V": 0.67, "clamped_permittivity_along_the_field": 13.7, "vibrations_that_give_most": [{"frequency_cm-1": 222, "part_pm_per_V": 0.63, "kinetic_energy": "45% on La, 28% on O and 27% on Y"}, {"frequency_cm-1": 277, "part_pm_per_V": -0.55, "kinetic_energy": "62% on O and 38% on Y"}, {"frequency_cm-1": 449, "part_pm_per_V": 0.37, "kinetic_energy": "99% on O"}]}, "r_pm_per_V": {"r13": 1.26, "r53": -1.08, "r21": -1.07, "r62": -0.93, "r31": -0.9, "r42": -0.74, "r33": 0.66, "r23": -0.42, "r51": 0.42, "r11": -0.41}, "electrons_parts_pm_per_V": {"r13": 0.66, "r53": -0.58, "r21": -0.11, "r62": -0.11, "r31": -0.59, "r42": -0.2}, "ions_parts_pm_per_V": {"r13": 0.59, "r53": -0.5, "r21": -0.97, "r62": -0.82, "r31": -0.31, "r42": -0.53}, "refractive_indices_for_light_polarised": {"along b": 1.97, "at θ = 36° from z and φ = 0° from x": 1.978, "at θ = 54° from z and φ = 180° from x": 2.077}}, "ground_state": {"method": "r²SCAN", "program": "dft", "energy_above_hull_meV_per_atom": 28, "magnetic_order": "none"}, "notes_on_the_results": {"notes": ["The electrons' response keeps r²SCAN's own gap, which is about 4.2 eV on its k-mesh, though a mesh can miss the band edges. The cell is clamped, as above its acoustic resonances, so the part that a piezoelectric strain adds is left out.", "The product n³r is largest for about the same light and field as r.", "The ratio of n³r to the clamped permittivity along the field is largest for about the same light and field as r."]}, "run_times": {"this_property": ["r²SCAN DFPT Raman tensors and χ⁽²⁾ with their ground state (6 atoms, 48 k-points, 75-point k-mesh for the density and further k-points of its own for the field's response): 5 s on one H100 GPU.", "r²SCAN DFPT Γ-point phonons, permittivity and Born charges with their ground state (6 atoms, 108 k-points, further k-points of its own for the field's response): 40 s on 4 vCPUs (Intel Xeon Platinum 8259CL).", "Together these used 2.7 vCPU-minutes and 5 s of an H100."]}}